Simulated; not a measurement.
{"formula": "MgZr8", "space_group": "I4/mmm", "property": "electric field gradients and quadrupole couplings", "method": {"name": "r²SCAN", "program": "dft", "known_error": "In our tests on 74 crystals, 83 quadrupole couplings of various elements lay typically 10% from the measured ones, and within 25% four times in five, though small ones can be far off."}, "notes": ["The gradients are for atoms at rest. Vzz is the tensor's principal value of largest size. A coupling is the size of eQVzz/h, for the isotope's tabulated quadrupole moment Q (Stone, IAEA, INDC(NDS)-0833, 2021). A site's number counts its element's sites in the structure's order."], "caution": "Some of these results are doubtful; see the notes after them.", "structure": {"cell": {"a": 9.779, "c": 4.36}, "sites": [["Mg", "2a", 0, 0, 0], ["Zr", "8h", 0.3305, 0.3305, 0], ["Zr", "8i", 0.3352, 0, 0]], "relaxed_in": "r²SCAN", "starting_structure": "a calculated one from the Alexandria database"}, "values": {"sites": {"Mg": {"Vzz_1e21_V_per_m2": 0.1, "asymmetry": 0.0, "Vzz_axis": "along c", "isotope": "25Mg", "quadrupole_coupling_size_MHz": 0.468, "highest_NQR_line_MHz": 0.14}, "Zr1": {"Vzz_1e21_V_per_m2": -1.45, "asymmetry": 0.0, "isotope": "91Zr", "quadrupole_coupling_size_MHz": 6.17, "highest_NQR_line_MHz": 1.85}, "Zr2": {"Vzz_1e21_V_per_m2": -2.34, "asymmetry": 0.09, "isotope": "91Zr", "quadrupole_coupling_size_MHz": 9.94, "highest_NQR_line_MHz": 2.98}}}, "ground_state": {"method": "r²SCAN", "program": "dft", "energy_above_hull_meV_per_atom": 58, "magnetic_order": "none"}, "notes_on_the_results": {"notes": ["At Zr1 and Zr2, a coarser mesh of k-points may change the gradient by up to a quarter, or by 0.04 × 10²¹ V/m² where it is small."]}, "run_times": {"this_property": ["r²SCAN single point with electric field gradients, 2 runs (9 atoms): 8 s (1,029 k-points) and 15 s (2,187 k-points) on 16 vCPUs (AMD EPYC)."]}}